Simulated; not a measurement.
{"formula": "TiV4Al5", "space_group": "P4/mmm", "property": "electric field gradients and quadrupole couplings", "method": {"name": "r²SCAN", "program": "dft", "known_error": "In our tests on 74 crystals, none a known magnet or with a U, 83 quadrupole couplings lay typically 10% from the measured ones, but small ones can be far off, and in four salts with nearly degenerate d orbitals Fe's Mössbauer splittings were mostly 1.6 to 3 times too large."}, "notes": ["The gradients are for atoms at rest. Vzz is the tensor's principal value of largest size. A coupling is the size of eQVzz/h, for the isotope's tabulated quadrupole moment Q (Stone, IAEA, INDC(NDS)-0833, 2021). A site's number counts its element's sites in the structure's order.", "The gradients are those of the magnetic state, whose order, uneven filling of the orbitals or slight distortion can give a site a gradient or an asymmetry that the structure's symmetry forbids. Where it makes a site's atoms differ, the largest is given. An NQR line leaves out the hyperfine field of that order, which would split it."], "caution": "Some of these results are doubtful; see the notes after them.", "values": {"sites": {"Ti": {"Vzz_1e21_V_per_m2": 2.79, "asymmetry": 0.0, "isotope": "49Ti", "quadrupole_coupling_size_MHz": 16.7, "highest_NQR_line_MHz": 3.57}, "V1": {"Vzz_1e21_V_per_m2": 1.06, "asymmetry": 0.0, "isotope": "51V", "quadrupole_coupling_size_MHz": 1.33, "highest_NQR_line_MHz": 0.285}, "V2": {"Vzz_1e21_V_per_m2": 1.58, "asymmetry": 0.0, "isotope": "51V", "quadrupole_coupling_size_MHz": 1.98, "highest_NQR_line_MHz": 0.424}, "Al1": {"Vzz_1e21_V_per_m2": -2.18, "asymmetry": 0.0, "Vzz_axis": "along c", "isotope": "27Al", "quadrupole_coupling_size_MHz": 7.73, "highest_NQR_line_MHz": 2.32}, "Al2": {"Vzz_1e21_V_per_m2": -2.29, "asymmetry": 0.0, "Vzz_axis": "along c", "isotope": "27Al", "quadrupole_coupling_size_MHz": 8.13, "highest_NQR_line_MHz": 2.44}, "Al3": {"Vzz_1e21_V_per_m2": -1.98, "asymmetry": 0.0, "Vzz_axis": "along c", "isotope": "27Al", "quadrupole_coupling_size_MHz": 7.03, "highest_NQR_line_MHz": 2.11}}}, "structure": {"cell": {"a": 2.709, "c": 20.119}, "sites": [["Ti", "1a", 0, 0, 0], ["V", "2g", 0, 0, 0.2015], ["V", "2g", 0, 0, 0.4029], ["Al", "1d", 0.5, 0.5, 0.5], ["Al", "2h", 0.5, 0.5, 0.1042], ["Al", "2h", 0.5, 0.5, 0.3022]], "relaxed_in": "r²SCAN", "starting_structure": "a calculated one from the Alexandria database"}, "ground_state": {"method": "r²SCAN", "program": "dft", "energy_above_hull_meV_per_atom": 54, "magnetic_order": "antiferromagnetic"}, "notes_on_the_results": {"notes": ["By Löwdin's projections, Al1's p orbital along the axis of Vzz holds 0.98 electrons, and the two across it 0.76 each on average; Al2's p orbital along the axis of Vzz holds 0.99 electrons, and the two across it 0.76 each on average; Al3's p orbital along the axis of Vzz holds 0.98 electrons, and the two across it 0.77 each on average. These counts move charge from anions to cations, so they compare only between sites with like neighbours, and to about 0.03 electron. In our tests such counts followed large changes of a gradient, but not always those of about 10%.", "At Ti, V1 and V2, a coarser mesh of k-points may change the gradient by up to a quarter, or by 0.04 × 10²¹ V/m² where it is small.", "The remaining notes are on the crystal's structure and ground state.", "Only some starts reach its moments, and DFT often gives such a metal moments that the real one lacks, so this one's may not be real."]}, "run_times": {"this_property": ["r²SCAN single point with electric field gradients, 2 runs (20 atoms, spin-polarised): 28 s (324 k-points) and 47 s (648 k-points) on 16 vCPUs (AMD EPYC).", "r²SCAN single point (20 atoms, 648 k-points, spin-polarised): 65 s on 16 vCPUs (AMD EPYC).", "Together these used 37 vCPU-minutes."]}}